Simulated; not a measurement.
{"material": "amorphous Ge₀.₈B₀.₂O₁.₉ on 4H-SiC", "family": "amorphous insulators on GaN and silicon carbide", "design": {"channel": "4H-SiC", "host": "Ge", "guest": "B", "share": 0.2, "nitrogen": 0}, "what": "one periodic stack of amorphous Ge₀.₈B₀.₂O₁.₉ and 4H-SiC(0001), with two interfaces", "formula": "B8C120Ge32H24O88Si120", "method": "Quenched from the melt with the learned potential PET-MAD, and partly relaxed in r²SCAN with the channel's inner planes held. The barriers use this stack's line-up, HSE06 edges for the channel, and dielectric-dependent PBE0 edges for the vibrating glass. The channel is two mirrored halves, whose backs are capped with hydrogen and face each other across a gap.", "check_against_measurements": {"summary": "Barriers for holes were compared with 18 photoemission values from three groups, mostly of simple oxides on GaN. A change of insulator within one group's values was 0.63 eV off, against 1.03 eV for predicting no change, but among the metal oxides alone it was hardly better than predicting no change. Barriers for electrons failed the same check (1.6 eV off, no better than no change), and oxynitrides, the interface's own dipole and the other properties are unchecked.", "properties": {"barrier for holes": {"bar": "missed, with an error in a change of 0.63 eV, where 0.5 was allowed and predicting no change gives 1.03", "least_change_taken_as_resolved": "0.65 eV"}}, "failed": {"barrier for electrons": "an error in a change of 1.63 eV, against a bar of 0.50 and 1.60 for predicting no change"}}, "known_limit": "Against 12 measured cases on GaN and SiC, ten of this method's conduction edges were within about 0.8 eV, as often high as low. MgO's was about 3 eV too low, and that of an oxide of Al and Ti 1.5 eV too high. So a change in the barrier for electrons between insulators was no better than predicting none.", "caveats": ["By our own rule, a cell is partly crystallised if its cations' strongest Bragg peak is over half a perfect crystal's. Glassy ones have 0.15 to 0.4 of it, and some lie between.", "The hybrid's gaps of these glasses can miss those of real films by about 2 eV either way. Silica's is 9.9 eV against a measured 8.9 (Afanas'ev and Stesmans, 2000), and MgO's barriers on GaN are 2.3 eV for holes and 0.1 for electrons, against a measured 1.2 and 2.8 (Supardan and colleagues, 2019)."], "quench_ps": 14.4, "partly_crystallised": false, "strongest_bragg_peak_of_the_cations": 0.196, "barriers_ev": {"electrons": 0.648, "holes": 3.544}, "r2scan_gap_at_one_k_point_ev": 2.589, "largest_force_left_ev_angstrom": 0.044, "structure_from_learned_potential": {"lattice_angstrom": [[9.228, 5.328, 0.0], [-9.228, 5.328, 0.0], [0.0, 0.0, 47.626]], "sites_fractional": [["Si", 0.005, 0.5048, 0.5755], ["Si", 0.1724, 0.8381, 0.5752], ["Si", 0.9992, 0.0062, 0.574], ["Si", 0.1617, 0.3354, 0.5752], ["Si", 0.3326, 0.6775, 0.5746], ["Si", 0.3362, 0.1765, 0.5755], ["Si", 0.4993, 0.5135, 0.5766], ["Si", 0.669, 0.8452, 0.575], ["Si", 0.5051, 0.0098, 0.5765], ["Si", 0.6641, 0.3426, 0.5766], ["Si", 0.8415, 0.6804, 0.5786], ["Si", 0.8346, 0.1731, 0.5734], ["C", 0.1663, 0.6715, 0.5609], ["C", 0.3372, 0.008, 0.5629], ["C", 0.168, 0.1721, 0.5623], ["C", 0.3307, 0.5065, 0.5631], ["C", 0.5013, 0.8413, 0.5621], ["C", 0.5005, 0.3446, 0.5625], ["C", 0.6713, 0.6755, 0.5639], ["C", 0.8344, 0.0062, 0.5603], ["C", 0.6673, 0.1761, 0.5626], ["C", 0.8359, 0.5083, 0.5648], ["C", 0.0052, 0.8403, 0.563], ["C", 0.0003, 0.3388, 0.561], ["Si", 0.1664, 0.6671, 0.5221], ["Si", 0.3342, 0.0013, 0.523], ["Si", 0.1669, 0.1675, 0.5226], ["Si", 0.3328, 0.501, 0.5229], ["Si", 0.5003, 0.835, 0.5226], ["Si", 0.5002, 0.3356, 0.5229], ["Si", 0.6679, 0.6679, 0.5234], ["Si", 0.8332, 0.0006, 0.5218], ["Si", 0.6662, 0.1683, 0.5228], ["Si", 0.8336, 0.5016, 0.5237], ["Si", 0.0006, 0.8339, 0.523], ["Si", 0.0002, 0.3343, 0.5221], ["C", 0.1667, 0.5, 0.5094], ["C", 0.3333, 0.8333, 0.5094], ["C", 0.1667, 1.0, 0.5094], ["C", 0.3333, 0.3333, 0.5094], ["C", 0.5, 0.6667, 0.5094], ["C", 0.5, 0.1667, 0.5094], ["C", 0.6667, 0.5, 0.5094], ["C", 0.8333, 0.8333, 0.5094], ["C", 0.6667, 1.0, 0.5094], ["C", 0.8333, 0.3333, 0.5094], ["C", 0.0, 0.6667, 0.5094], ["C", 0.0, 0.1667, 0.5094], ["Si", 0.1667, 0.5, 0.4697], ["Si", 0.3333, 0.8333, 0.4697], ["Si", 0.1667, 1.0, 0.4697], ["Si", 0.3333, 0.3333, 0.4697], ["Si", 0.5, 0.6667, 0.4697], ["Si", 0.5, 0.1667, 0.4697], ["Si", 0.6667, 0.5, 0.4697], ["Si", 0.8333, 0.8333, 0.4697], ["Si", 0.6667, 1.0, 0.4697], ["Si", 0.8333, 0.3333, 0.4697], ["Si", 0.0, 0.6667, 0.4697], ["Si", 0.0, 0.1667, 0.4697], ["C", 0.1667, 0.6667, 0.4564], ["C", 0.3333, 0.0, 0.4564], ["C", 0.1667, 0.1667, 0.4564], ["C", 0.3333, 0.5, 0.4564], ["C", 0.5, 0.8333, 0.4564], ["C", 0.5, 0.3333, 0.4564], ["C", 0.6667, 0.6667, 0.4564], ["C", 0.8333, 0.0, 0.4564], ["C", 0.6667, 0.1667, 0.4564], ["C", 0.8333, 0.5, 0.4564], ["C", 0.0, 0.8333, 0.4564], ["C", 0.0, 0.3333, 0.4564], ["Si", 0.1667, 0.6667, 0.4168], ["Si", 0.3333, 0.0, 0.4168], ["Si", 0.1667, 0.1667, 0.4168], ["Si", 0.3333, 0.5, 0.4168], ["Si", 0.5, 0.8333, 0.4168], ["Si", 0.5, 0.3333, 0.4168], ["Si", 0.6667, 0.6667, 0.4168], ["Si", 0.8333, 0.0, 0.4168], ["Si", 0.6667, 0.1667, 0.4168], ["Si", 0.8333, 0.5, 0.4168], ["Si", 0.0, 0.8333, 0.4168], ["Si", 0.0, 0.3333, 0.4168], ["C", 1.0, 0.5, 0.4037], ["C", 0.1667, 0.8333, 0.4037], ["C", 0.0, 0.0, 0.4037], ["C", 0.1667, 0.3333, 0.4037], ["C", 0.3333, 0.6667, 0.4037], ["C", 0.3333, 0.1667, 0.4037], ["C", 0.5, 0.5, 0.4037], ["C", 0.6667, 0.8333, 0.4037], ["C", 0.5, 1.0, 0.4037], ["C", 0.6667, 0.3333, 0.4037], ["C", 0.8333, 0.6667, 0.4037], ["C", 0.8333, 0.1667, 0.4037], ["Si", 1.0, 0.5, 0.3639], ["Si", 0.1667, 0.8333, 0.3639], ["Si", 0.0, 0.0, 0.3639], ["Si", 0.1667, 0.3333, 0.3639], ["Si", 0.3333, 0.6667, 0.3639], ["Si", 0.3333, 0.1667, 0.3639], ["Si", 0.5, 0.5, 0.3639], ["Si", 0.6667, 0.8333, 0.3639], ["Si", 0.5, 1.0, 0.3639], ["Si", 0.6667, 0.3333, 0.3639], ["Si", 0.8333, 0.6667, 0.3639], ["Si", 0.8333, 0.1667, 0.3639], ["C", 0.1667, 0.6667, 0.3507], ["C", 0.3333, 0.0, 0.3507], ["C", 0.1667, 0.1667, 0.3507], ["C", 0.3333, 0.5, 0.3507], ["C", 0.5, 0.8333, 0.3507], ["C", 0.5, 0.3333, 0.3507], ["C", 0.6667, 0.6667, 0.3507], ["C", 0.8333, 0.0, 0.3507], ["C", 0.6667, 0.1667, 0.3507], ["C", 0.8333, 0.5, 0.3507], ["C", 0.0, 0.8333, 0.3507], ["C", 0.0, 0.3333, 0.3507], ["H", 0.1667, 0.6667, 0.3282], ["H", 0.3333, 0.0, 0.3282], ["H", 0.1667, 0.1667, 0.3282], ["H", 0.3333, 0.5, 0.3282], ["H", 0.5, 0.8333, 0.3282], ["H", 0.5, 0.3333, 0.3282], ["H", 0.6667, 0.6667, 0.3282], ["H", 0.8333, 0.0, 0.3282], ["H", 0.6667, 0.1667, 0.3282], ["H", 0.8333, 0.5, 0.3282], ["H", 0.0, 0.8333, 0.3282], ["H", 0.0, 0.3333, 0.3282], ["Si", 0.0022, 0.5007, 0.0026], ["Si", 0.1666, 0.824, 0.9971], ["Si", 0.0005, 0.0007, 0.0007], ["Si", 0.1651, 0.3317, 0.0006], ["Si", 0.3315, 0.6638, 0.0008], ["Si", 0.3367, 0.1694, 0.9983], ["Si", 0.4999, 0.5027, 0.0011], ["Si", 0.6658, 0.8403, 0.9995], ["Si", 0.5025, 0.9982, 0.999], ["Si", 0.6672, 0.3393, 0.9988], ["Si", 0.8343, 0.6696, 1.0], ["Si", 0.8375, 0.1754, 0.0001], ["C", 0.1679, 0.6666, 0.0144], ["C", 0.3331, 0.9981, 0.0103], ["C", 0.1692, 0.1666, 0.0128], ["C", 0.3324, 0.4982, 0.0135], ["C", 0.4986, 0.8326, 0.0136], ["C", 0.5006, 0.3347, 0.0132], ["C", 0.6682, 0.6726, 0.0129], ["C", 0.8341, 0.0045, 0.0129], ["C", 0.6665, 0.17, 0.0119], ["C", 0.8337, 0.5021, 0.0133], ["C", 0.0034, 0.8334, 0.012], ["C", 0.0018, 0.3344, 0.0148], ["Si", 0.1671, 0.6674, 0.0533], ["Si", 0.333, 0.9993, 0.0516], ["Si", 0.1676, 0.1668, 0.0527], ["Si", 0.333, 0.4996, 0.053], ["Si", 0.4998, 0.8332, 0.0529], ["Si", 0.5, 0.3331, 0.0527], ["Si", 0.6671, 0.6682, 0.0527], ["Si", 0.8332, 0.0008, 0.0527], ["Si", 0.6665, 0.1675, 0.0522], ["Si", 0.8329, 0.5002, 0.0529], ["Si", 0.001, 0.8329, 0.0523], ["Si", 0.0002, 0.3332, 0.0536], ["C", 0.1667, 0.5, 0.066], ["C", 0.3333, 0.8333, 0.066], ["C", 0.1667, 1.0, 0.066], ["C", 0.3333, 0.3333, 0.066], ["C", 0.5, 0.6667, 0.066], ["C", 0.5, 0.1667, 0.066], ["C", 0.6667, 0.5, 0.066], ["C", 0.8333, 0.8333, 0.066], ["C", 0.6667, 1.0, 0.066], ["C", 0.8333, 0.3333, 0.066], ["C", 0.0, 0.6667, 0.066], ["C", 0.0, 0.1667, 0.066], ["Si", 0.1667, 0.5, 0.1057], ["Si", 0.3333, 0.8333, 0.1057], ["Si", 0.1667, 1.0, 0.1057], ["Si", 0.3333, 0.3333, 0.1057], ["Si", 0.5, 0.6667, 0.1057], ["Si", 0.5, 0.1667, 0.1057], ["Si", 0.6667, 0.5, 0.1057], ["Si", 0.8333, 0.8333, 0.1057], ["Si", 0.6667, 1.0, 0.1057], ["Si", 0.8333, 0.3333, 0.1057], ["Si", 0.0, 0.6667, 0.1057], ["Si", 0.0, 0.1667, 0.1057], ["C", 0.1667, 0.6667, 0.119], ["C", 0.3333, 0.0, 0.119], ["C", 0.1667, 0.1667, 0.119], ["C", 0.3333, 0.5, 0.119], ["C", 0.5, 0.8333, 0.119], ["C", 0.5, 0.3333, 0.119], ["C", 0.6667, 0.6667, 0.119], ["C", 0.8333, 0.0, 0.119], ["C", 0.6667, 0.1667, 0.119], ["C", 0.8333, 0.5, 0.119], ["C", 0.0, 0.8333, 0.119], ["C", 0.0, 0.3333, 0.119], ["Si", 0.1667, 0.6667, 0.1586], ["Si", 0.3333, 0.0, 0.1586], ["Si", 0.1667, 0.1667, 0.1586], ["Si", 0.3333, 0.5, 0.1586], ["Si", 0.5, 0.8333, 0.1586], ["Si", 0.5, 0.3333, 0.1586], ["Si", 0.6667, 0.6667, 0.1586], ["Si", 0.8333, 0.0, 0.1586], ["Si", 0.6667, 0.1667, 0.1586], ["Si", 0.8333, 0.5, 0.1586], ["Si", 0.0, 0.8333, 0.1586], ["Si", 0.0, 0.3333, 0.1586], ["C", 1.0, 0.5, 0.1717], ["C", 0.1667, 0.8333, 0.1717], ["C", 0.0, 0.0, 0.1717], ["C", 0.1667, 0.3333, 0.1717], ["C", 0.3333, 0.6667, 0.1717], ["C", 0.3333, 0.1667, 0.1717], ["C", 0.5, 0.5, 0.1717], ["C", 0.6667, 0.8333, 0.1717], ["C", 0.5, 1.0, 0.1717], ["C", 0.6667, 0.3333, 0.1717], ["C", 0.8333, 0.6667, 0.1717], ["C", 0.8333, 0.1667, 0.1717], ["Si", 1.0, 0.5, 0.2115], ["Si", 0.1667, 0.8333, 0.2115], ["Si", 0.0, 0.0, 0.2115], ["Si", 0.1667, 0.3333, 0.2115], ["Si", 0.3333, 0.6667, 0.2115], ["Si", 0.3333, 0.1667, 0.2115], ["Si", 0.5, 0.5, 0.2115], ["Si", 0.6667, 0.8333, 0.2115], ["Si", 0.5, 1.0, 0.2115], ["Si", 0.6667, 0.3333, 0.2115], ["Si", 0.8333, 0.6667, 0.2115], ["Si", 0.8333, 0.1667, 0.2115], ["C", 0.1667, 0.6667, 0.2247], ["C", 0.3333, 0.0, 0.2247], ["C", 0.1667, 0.1667, 0.2247], ["C", 0.3333, 0.5, 0.2247], ["C", 0.5, 0.8333, 0.2247], ["C", 0.5, 0.3333, 0.2247], ["C", 0.6667, 0.6667, 0.2247], ["C", 0.8333, 0.0, 0.2247], ["C", 0.6667, 0.1667, 0.2247], ["C", 0.8333, 0.5, 0.2247], ["C", 0.0, 0.8333, 0.2247], ["C", 0.0, 0.3333, 0.2247], ["H", 0.1667, 0.6667, 0.2472], ["H", 0.3333, 0.0, 0.2472], ["H", 0.1667, 0.1667, 0.2472], ["H", 0.3333, 0.5, 0.2472], ["H", 0.5, 0.8333, 0.2472], ["H", 0.5, 0.3333, 0.2472], ["H", 0.6667, 0.6667, 0.2472], ["H", 0.8333, 0.0, 0.2472], ["H", 0.6667, 0.1667, 0.2472], ["H", 0.8333, 0.5, 0.2472], ["H", 0.0, 0.8333, 0.2472], ["H", 0.0, 0.3333, 0.2472], ["O", 0.27, 0.8281, 0.8176], ["Ge", 0.1544, 0.2284, 0.7587], ["O", 0.6394, 0.9859, 0.9233], ["O", 0.7259, 0.3878, 0.8092], ["O", 0.1359, 0.8783, 0.8607], ["O", 0.1613, 0.7877, 0.9632], ["O", 0.4263, 0.6307, 0.8992], ["Ge", 0.2366, 0.0522, 0.6742], ["Ge", 0.9321, 0.0963, 0.8448], ["O", 0.096, 0.4773, 0.9235], ["Ge", 0.1579, 0.3747, 0.8188], ["O", 0.5084, 0.5091, 0.9669], ["Ge", 0.0054, 0.024, 0.9318], ["O", 0.8816, 0.1203, 0.6564], ["Ge", 0.0905, 0.4182, 0.6324], ["O", 0.4805, 0.3953, 0.6555], ["Ge", 0.3382, 0.1931, 0.9277], ["O", 0.4736, 0.9986, 0.7313], ["Ge", 0.2845, 0.8506, 0.8539], ["Ge", 0.7272, 0.7757, 0.7312], ["Ge", 0.1857, 0.6468, 0.9449], ["O", 0.7398, 0.6381, 0.7141], ["O", 0.0263, 0.5049, 0.6095], ["Ge", 0.2641, 0.7023, 0.7935], ["O", 0.8272, 0.936, 0.7111], ["Ge", 0.8586, 0.5923, 0.6981], ["O", 0.3293, 0.7031, 0.6086], ["O", 0.1035, 0.5908, 0.775], ["O", 0.1011, 0.9672, 0.6497], ["O", 0.9647, 0.169, 0.9215], ["O", 0.5377, 0.3065, 0.761], ["O", 0.6675, 0.3645, 0.9643], ["B", 0.1599, 0.0174, 0.8633], ["O", 0.5111, 0.6589, 0.6711], ["O", 0.4234, 0.7973, 0.7732], ["O", 0.1999, 0.8682, 0.7541], ["B", 0.4373, 0.3251, 0.7467], ["O", 0.2204, 0.9245, 0.6981], ["Ge", 0.5122, 0.0065, 0.6487], ["O", 0.3228, 0.6518, 0.9668], ["O", 0.7595, 0.4073, 0.6911], ["O", 0.5227, 0.9901, 0.9648], ["O", 0.3432, 0.3512, 0.9165], ["O", 0.2943, 0.7061, 0.7101], ["O", 0.4116, 0.114, 0.6571], ["O", 0.4337, 0.0075, 0.8688], ["O", 0.5924, 0.9353, 0.6722], ["O", 0.9907, 0.9932, 0.9669], ["Ge", 0.4549, 0.4003, 0.8334], ["Ge", 0.7919, 0.0218, 0.9044], ["B", 0.339, 0.6914, 0.8944], ["O", 0.8413, 0.7222, 0.8191], ["O", 0.9346, 0.6833, 0.6672], ["O", 0.7796, 0.8197, 0.7661], ["Ge", 0.4114, 0.6361, 0.7027], ["O", 0.676, 0.8736, 0.6088], ["B", 0.6082, 0.9462, 0.9513], ["O", 0.4953, 0.5407, 0.6105], ["O", 0.6467, 0.3508, 0.6109], ["O", 0.8547, 0.9002, 0.9123], ["O", 0.9974, 0.6232, 0.722], ["O", 0.8304, 0.5958, 0.7688], ["O", 0.2799, 0.3589, 0.8405], ["O", 0.3399, 0.3548, 0.7605], ["O", 0.9831, 0.4016, 0.6616], ["Ge", 0.8547, 0.2039, 0.7382], ["O", 0.6618, 0.8681, 0.9651], ["O", 0.7981, 0.1715, 0.7019], ["Ge", 0.5419, 0.9806, 0.7637], ["O", 0.1919, 0.8271, 0.6094], ["O", 0.0694, 0.9226, 0.7875], ["O", 0.5106, 0.021, 0.6107], ["O", 0.344, 0.1933, 0.6097], ["B", 0.3311, 0.3257, 0.7019], ["O", 0.4308, 0.3114, 0.7182], ["Ge", 0.0116, 0.3329, 0.9475], ["O", 0.8634, 0.7035, 0.6129], ["Ge", 0.7414, 0.5573, 0.8016], ["O", 0.1414, 0.3198, 0.6093], ["O", 0.3489, 0.1808, 0.9641], ["O", 0.6448, 0.5464, 0.916], ["Ge", 0.7725, 0.9869, 0.681], ["O", 0.3118, 0.4435, 0.7043], ["O", 0.9796, 0.0017, 0.6081], ["B", 0.2868, 0.7913, 0.6223], ["O", 0.1487, 0.3196, 0.9663], ["O", 0.8218, 0.6637, 0.9654], ["O", 0.0327, 0.2373, 0.7353], ["O", 0.2909, 0.7455, 0.9155], ["O", 0.4317, 0.2345, 0.8203], ["O", 0.4576, 0.1589, 0.908], ["Ge", 0.9494, 0.5422, 0.7554], ["O", 0.7279, 0.0485, 0.7564], ["Ge", 0.2954, 0.8635, 0.723], ["Ge", 0.4801, 0.5003, 0.8982], ["O", 0.3399, 0.8411, 0.6485], ["O", 0.1657, 0.0459, 0.9199], ["O", 0.544, 0.7223, 0.729], ["O", 0.0155, 0.496, 0.9684], ["O", 0.8065, 0.8659, 0.6531], ["O", 0.1628, 0.0732, 0.7476], ["O", 0.8411, 0.1681, 0.6073], ["O", 0.2566, 0.5005, 0.6501], ["Ge", 0.8901, 0.8694, 0.7962], ["O", 0.0504, 0.0472, 0.8596], ["O", 0.2619, 0.5589, 0.812], ["O", 0.7892, 0.0534, 0.8691], ["O", 0.8496, 0.2028, 0.9658], ["O", 0.0928, 0.2479, 0.7911], ["O", 0.2357, 0.209, 0.6854], ["Ge", 0.558, 0.2519, 0.795], ["O", 0.8583, 0.9937, 0.8143], ["O", 0.3078, 0.7097, 0.867], ["O", 0.9997, 0.283, 0.8396], ["O", 0.5417, 0.083, 0.7923], ["O", 0.295, 0.1275, 0.8713], ["O", 0.6615, 0.1958, 0.6514], ["B", 0.3987, 0.0989, 0.8822], ["Ge", 0.493, 0.2721, 0.6331], ["Ge", 0.8078, 0.2922, 0.6738], ["O", 0.5618, 0.5232, 0.8066], ["Ge", 0.8376, 0.0151, 0.6246], ["O", 0.85, 0.3523, 0.7521], ["Ge", 0.6628, 0.5194, 0.9509], ["Ge", 0.4301, 0.5247, 0.645], ["O", 0.5386, 0.4687, 0.8658], ["Ge", 0.9333, 0.8086, 0.6441], ["B", 0.1439, 0.9546, 0.7626]]}, "structure_after_r2scan": {"lattice_angstrom": [[9.228, 5.328, 0.0], [-9.228, 5.328, 0.0], [0.0, 0.0, 47.626]], "sites_fractional": [["Si", 0.0039, 0.4993, 0.5761], ["Si", 0.1696, 0.8321, 0.5746], ["Si", 0.0, 0.0008, 0.5738], ["Si", 0.1628, 0.331, 0.5748], ["Si", 0.3308, 0.671, 0.5743], ["Si", 0.3326, 0.1683, 0.5749], ["Si", 0.4979, 0.5075, 0.5773], ["Si", 0.6687, 0.839, 0.5752], ["Si", 0.5018, 0.0012, 0.5758], ["Si", 0.6605, 0.3336, 0.5773], ["Si", 0.8409, 0.6717, 0.578], ["Si", 0.8353, 0.1706, 0.5734], ["C", 0.1642, 0.6656, 0.5609], ["C", 0.3352, 0.0019, 0.5624], ["C", 0.1668, 0.1673, 0.5619], ["C", 0.3311, 0.502, 0.5631], ["C", 0.501, 0.8349, 0.5621], ["C", 0.4988, 0.339, 0.5631], ["C", 0.6703, 0.6699, 0.5644], ["C", 0.8339, 0.0024, 0.5607], ["C", 0.6662, 0.1701, 0.563], ["C", 0.8333, 0.5, 0.5651], ["C", 0.0031, 0.8348, 0.5626], ["C", 0.0006, 0.3352, 0.5611], ["Si", 0.1657, 0.6659, 0.5221], ["Si", 0.3337, 0.0002, 0.5227], ["Si", 0.1667, 0.1667, 0.5223], ["Si", 0.3329, 0.5002, 0.5229], ["Si", 0.5003, 0.8337, 0.5225], ["Si", 0.5, 0.3349, 0.5231], ["Si", 0.6675, 0.6669, 0.5235], ["Si", 0.8332, 0.0002, 0.5219], ["Si", 0.6662, 0.1674, 0.5229], ["Si", 0.8331, 0.4997, 0.5237], ["Si", 0.0004, 0.8331, 0.5227], ["Si", 0.0003, 0.334, 0.5221], ["C", 0.1667, 0.5, 0.5094], ["C", 0.3333, 0.8333, 0.5094], ["C", 0.1667, 1.0, 0.5094], ["C", 0.3333, 0.3333, 0.5094], ["C", 0.5, 0.6667, 0.5094], ["C", 0.5, 0.1667, 0.5094], ["C", 0.6667, 0.5, 0.5094], ["C", 0.8333, 0.8333, 0.5094], ["C", 0.6667, 1.0, 0.5094], ["C", 0.8333, 0.3333, 0.5094], ["C", 0.0, 0.6667, 0.5094], ["C", 0.0, 0.1667, 0.5094], ["Si", 0.1667, 0.5, 0.4697], ["Si", 0.3333, 0.8333, 0.4697], ["Si", 0.1667, 1.0, 0.4697], ["Si", 0.3333, 0.3333, 0.4697], ["Si", 0.5, 0.6667, 0.4697], ["Si", 0.5, 0.1667, 0.4697], ["Si", 0.6667, 0.5, 0.4697], ["Si", 0.8333, 0.8333, 0.4697], ["Si", 0.6667, 1.0, 0.4697], ["Si", 0.8333, 0.3333, 0.4697], ["Si", 0.0, 0.6667, 0.4697], ["Si", 0.0, 0.1667, 0.4697], ["C", 0.1667, 0.6667, 0.4564], ["C", 0.3333, 0.0, 0.4564], ["C", 0.1667, 0.1667, 0.4564], ["C", 0.3333, 0.5, 0.4564], ["C", 0.5, 0.8333, 0.4564], ["C", 0.5, 0.3333, 0.4564], ["C", 0.6667, 0.6667, 0.4564], ["C", 0.8333, 0.0, 0.4564], ["C", 0.6667, 0.1667, 0.4564], ["C", 0.8333, 0.5, 0.4564], ["C", 0.0, 0.8333, 0.4564], ["C", 0.0, 0.3333, 0.4564], ["Si", 0.1667, 0.6667, 0.4168], ["Si", 0.3333, 0.0, 0.4168], ["Si", 0.1667, 0.1667, 0.4168], ["Si", 0.3333, 0.5, 0.4168], ["Si", 0.5, 0.8333, 0.4168], ["Si", 0.5, 0.3333, 0.4168], ["Si", 0.6667, 0.6667, 0.4168], ["Si", 0.8333, 0.0, 0.4168], ["Si", 0.6667, 0.1667, 0.4168], ["Si", 0.8333, 0.5, 0.4168], ["Si", 0.0, 0.8333, 0.4168], ["Si", 0.0, 0.3333, 0.4168], ["C", 1.0, 0.5, 0.4037], ["C", 0.1667, 0.8333, 0.4037], ["C", 0.0, 0.0, 0.4037], ["C", 0.1667, 0.3333, 0.4037], ["C", 0.3333, 0.6667, 0.4037], ["C", 0.3333, 0.1667, 0.4037], ["C", 0.5, 0.5, 0.4037], ["C", 0.6667, 0.8333, 0.4037], ["C", 0.5, 1.0, 0.4037], ["C", 0.6667, 0.3333, 0.4037], ["C", 0.8333, 0.6667, 0.4037], ["C", 0.8333, 0.1667, 0.4037], ["Si", 1.0, 0.5, 0.3639], ["Si", 0.1667, 0.8333, 0.3639], ["Si", 0.0, 0.0, 0.3639], ["Si", 0.1667, 0.3333, 0.3639], ["Si", 0.3333, 0.6667, 0.3639], ["Si", 0.3333, 0.1667, 0.3639], ["Si", 0.5, 0.5, 0.3639], ["Si", 0.6667, 0.8333, 0.3639], ["Si", 0.5, 1.0, 0.3639], ["Si", 0.6667, 0.3333, 0.3639], ["Si", 0.8333, 0.6667, 0.3639], ["Si", 0.8333, 0.1667, 0.3639], ["C", 0.1667, 0.6667, 0.3507], ["C", 0.3333, 0.0, 0.3507], ["C", 0.1667, 0.1667, 0.3507], ["C", 0.3333, 0.5, 0.3507], ["C", 0.5, 0.8333, 0.3507], ["C", 0.5, 0.3333, 0.3507], ["C", 0.6667, 0.6667, 0.3507], ["C", 0.8333, 0.0, 0.3507], ["C", 0.6667, 0.1667, 0.3507], ["C", 0.8333, 0.5, 0.3507], ["C", 0.0, 0.8333, 0.3507], ["C", 0.0, 0.3333, 0.3507], ["H", 0.1667, 0.6667, 0.3282], ["H", 0.3333, 0.0, 0.3282], ["H", 0.1667, 0.1667, 0.3282], ["H", 0.3333, 0.5, 0.3282], ["H", 0.5, 0.8333, 0.3282], ["H", 0.5, 0.3333, 0.3282], ["H", 0.6667, 0.6667, 0.3282], ["H", 0.8333, 0.0, 0.3282], ["H", 0.6667, 0.1667, 0.3282], ["H", 0.8333, 0.5, 0.3282], ["H", 0.0, 0.8333, 0.3282], ["H", 0.0, 0.3333, 0.3282], ["Si", 0.0007, 0.4979, 0.0025], ["Si", 0.1645, 0.8206, 0.9973], ["Si", 0.9985, 0.9975, 0.001], ["Si", 0.1638, 0.3284, 0.0006], ["Si", 0.3302, 0.6609, 0.0009], ["Si", 0.3346, 0.1642, 0.9983], ["Si", 0.4976, 0.499, 0.0008], ["Si", 0.6641, 0.8367, 0.9998], ["Si", 0.5006, 0.9951, 0.9993], ["Si", 0.6656, 0.3351, 0.999], ["Si", 0.8316, 0.6658, 0.9995], ["Si", 0.8356, 0.1716, 0.0002], ["C", 0.1664, 0.6637, 0.0144], ["C", 0.3315, 0.9947, 0.0105], ["C", 0.1681, 0.1636, 0.0127], ["C", 0.3311, 0.4954, 0.0134], ["C", 0.497, 0.8297, 0.0137], ["C", 0.4984, 0.3312, 0.0129], ["C", 0.6661, 0.669, 0.0126], ["C", 0.8327, 0.0015, 0.013], ["C", 0.6651, 0.1668, 0.0119], ["C", 0.8325, 0.4994, 0.0131], ["C", 0.001, 0.83, 0.0118], ["C", 0.0002, 0.3316, 0.0147], ["Si", 0.1668, 0.6668, 0.0533], ["Si", 0.3326, 0.9985, 0.0517], ["Si", 0.1675, 0.1663, 0.0526], ["Si", 0.3328, 0.4989, 0.053], ["Si", 0.4993, 0.8325, 0.0529], ["Si", 0.4995, 0.3324, 0.0526], ["Si", 0.6667, 0.6676, 0.0526], ["Si", 0.8329, 0.0004, 0.0527], ["Si", 0.6662, 0.167, 0.0523], ["Si", 0.8328, 0.4998, 0.0528], ["Si", 0.0005, 0.8321, 0.0522], ["Si", 0.0, 0.3327, 0.0535], ["C", 0.1667, 0.5, 0.066], ["C", 0.3333, 0.8333, 0.066], ["C", 0.1667, 1.0, 0.066], ["C", 0.3333, 0.3333, 0.066], ["C", 0.5, 0.6667, 0.066], ["C", 0.5, 0.1667, 0.066], ["C", 0.6667, 0.5, 0.066], ["C", 0.8333, 0.8333, 0.066], ["C", 0.6667, 1.0, 0.066], ["C", 0.8333, 0.3333, 0.066], ["C", 0.0, 0.6667, 0.066], ["C", 0.0, 0.1667, 0.066], ["Si", 0.1667, 0.5, 0.1057], ["Si", 0.3333, 0.8333, 0.1057], ["Si", 0.1667, 1.0, 0.1057], ["Si", 0.3333, 0.3333, 0.1057], ["Si", 0.5, 0.6667, 0.1057], ["Si", 0.5, 0.1667, 0.1057], ["Si", 0.6667, 0.5, 0.1057], ["Si", 0.8333, 0.8333, 0.1057], ["Si", 0.6667, 1.0, 0.1057], ["Si", 0.8333, 0.3333, 0.1057], ["Si", 0.0, 0.6667, 0.1057], ["Si", 0.0, 0.1667, 0.1057], ["C", 0.1667, 0.6667, 0.119], ["C", 0.3333, 0.0, 0.119], ["C", 0.1667, 0.1667, 0.119], ["C", 0.3333, 0.5, 0.119], ["C", 0.5, 0.8333, 0.119], ["C", 0.5, 0.3333, 0.119], ["C", 0.6667, 0.6667, 0.119], ["C", 0.8333, 0.0, 0.119], ["C", 0.6667, 0.1667, 0.119], ["C", 0.8333, 0.5, 0.119], ["C", 0.0, 0.8333, 0.119], ["C", 0.0, 0.3333, 0.119], ["Si", 0.1667, 0.6667, 0.1586], ["Si", 0.3333, 0.0, 0.1586], ["Si", 0.1667, 0.1667, 0.1586], ["Si", 0.3333, 0.5, 0.1586], ["Si", 0.5, 0.8333, 0.1586], ["Si", 0.5, 0.3333, 0.1586], ["Si", 0.6667, 0.6667, 0.1586], ["Si", 0.8333, 0.0, 0.1586], ["Si", 0.6667, 0.1667, 0.1586], ["Si", 0.8333, 0.5, 0.1586], ["Si", 0.0, 0.8333, 0.1586], ["Si", 0.0, 0.3333, 0.1586], ["C", 1.0, 0.5, 0.1717], ["C", 0.1667, 0.8333, 0.1717], ["C", 0.0, 0.0, 0.1717], ["C", 0.1667, 0.3333, 0.1717], ["C", 0.3333, 0.6667, 0.1717], ["C", 0.3333, 0.1667, 0.1717], ["C", 0.5, 0.5, 0.1717], ["C", 0.6667, 0.8333, 0.1717], ["C", 0.5, 1.0, 0.1717], ["C", 0.6667, 0.3333, 0.1717], ["C", 0.8333, 0.6667, 0.1717], ["C", 0.8333, 0.1667, 0.1717], ["Si", 1.0, 0.5, 0.2115], ["Si", 0.1667, 0.8333, 0.2115], ["Si", 0.0, 0.0, 0.2115], ["Si", 0.1667, 0.3333, 0.2115], ["Si", 0.3333, 0.6667, 0.2115], ["Si", 0.3333, 0.1667, 0.2115], ["Si", 0.5, 0.5, 0.2115], ["Si", 0.6667, 0.8333, 0.2115], ["Si", 0.5, 1.0, 0.2115], ["Si", 0.6667, 0.3333, 0.2115], ["Si", 0.8333, 0.6667, 0.2115], ["Si", 0.8333, 0.1667, 0.2115], ["C", 0.1667, 0.6667, 0.2247], ["C", 0.3333, 0.0, 0.2247], ["C", 0.1667, 0.1667, 0.2247], ["C", 0.3333, 0.5, 0.2247], ["C", 0.5, 0.8333, 0.2247], ["C", 0.5, 0.3333, 0.2247], ["C", 0.6667, 0.6667, 0.2247], ["C", 0.8333, 0.0, 0.2247], ["C", 0.6667, 0.1667, 0.2247], ["C", 0.8333, 0.5, 0.2247], ["C", 0.0, 0.8333, 0.2247], ["C", 0.0, 0.3333, 0.2247], ["H", 0.1667, 0.6667, 0.2472], ["H", 0.3333, 0.0, 0.2472], ["H", 0.1667, 0.1667, 0.2472], ["H", 0.3333, 0.5, 0.2472], ["H", 0.5, 0.8333, 0.2472], ["H", 0.5, 0.3333, 0.2472], ["H", 0.6667, 0.6667, 0.2472], ["H", 0.8333, 0.0, 0.2472], ["H", 0.6667, 0.1667, 0.2472], ["H", 0.8333, 0.5, 0.2472], ["H", 0.0, 0.8333, 0.2472], ["H", 0.0, 0.3333, 0.2472], ["O", 0.2474, 0.7626, 0.8185], ["Ge", 0.1246, 0.1594, 0.7571], ["O", 0.6303, 0.9734, 0.9233], ["O", 0.7356, 0.3377, 0.8078], ["O", 0.1109, 0.816, 0.861], ["O", 0.1576, 0.7823, 0.9632], ["O", 0.41, 0.5979, 0.9037], ["Ge", 0.2316, 0.0053, 0.6744], ["Ge", 0.9153, 0.0401, 0.8459], ["O", 0.0893, 0.4632, 0.9232], ["Ge", 0.1417, 0.3083, 0.8158], ["O", 0.5052, 0.503, 0.9663], ["Ge", 0.9963, 0.004, 0.9321], ["O", 0.8597, 0.0387, 0.6581], ["Ge", 0.0888, 0.4049, 0.6325], ["O", 0.4586, 0.3632, 0.6554], ["Ge", 0.3272, 0.156, 0.9276], ["O", 0.4586, 0.9432, 0.7349], ["Ge", 0.2612, 0.7915, 0.8548], ["Ge", 0.7158, 0.7221, 0.7317], ["Ge", 0.1774, 0.6362, 0.946], ["O", 0.7523, 0.6026, 0.7137], ["O", 0.0235, 0.494, 0.6106], ["Ge", 0.2544, 0.6406, 0.7952], ["O", 0.7737, 0.8745, 0.7098], ["Ge", 0.8607, 0.5469, 0.6971], ["O", 0.3226, 0.6918, 0.6083], ["O", 0.1022, 0.5333, 0.7742], ["O", 0.0802, 0.9266, 0.6529], ["O", 0.9563, 0.1485, 0.9209], ["O", 0.5151, 0.235, 0.7649], ["O", 0.6652, 0.3567, 0.9643], ["B", 0.1342, 0.9544, 0.8643], ["O", 0.5022, 0.6152, 0.6761], ["O", 0.4185, 0.7405, 0.7765], ["O", 0.178, 0.8062, 0.7543], ["B", 0.4182, 0.2574, 0.7501], ["O", 0.2236, 0.8794, 0.6981], ["Ge", 0.5053, 0.9739, 0.6473], ["O", 0.3202, 0.648, 0.9669], ["O", 0.7469, 0.3681, 0.6874], ["O", 0.5189, 0.9855, 0.965], ["O", 0.3293, 0.3103, 0.9146], ["O", 0.2869, 0.6531, 0.7141], ["O", 0.4093, 0.0891, 0.6567], ["O", 0.4097, 0.9489, 0.8695], ["O", 0.5662, 0.8769, 0.6684], ["O", 0.9875, 0.9907, 0.9674], ["Ge", 0.4468, 0.3464, 0.8328], ["Ge", 0.7809, 0.9981, 0.9054], ["B", 0.3205, 0.6527, 0.8964], ["O", 0.8309, 0.6642, 0.8186], ["O", 0.9498, 0.6381, 0.6666], ["O", 0.7847, 0.7757, 0.7654], ["Ge", 0.3982, 0.5772, 0.7074], ["O", 0.6827, 0.8678, 0.6095], ["B", 0.6021, 0.9387, 0.9517], ["O", 0.4934, 0.5312, 0.6116], ["O", 0.635, 0.326, 0.6121], ["O", 0.84, 0.8754, 0.9147], ["O", 0.9912, 0.5571, 0.7211], ["O", 0.8311, 0.5447, 0.7681], ["O", 0.2613, 0.2591, 0.8292], ["O", 0.3109, 0.2734, 0.7632], ["O", 0.9727, 0.3379, 0.6611], ["Ge", 0.8367, 0.1448, 0.737], ["O", 0.6581, 0.8631, 0.9654], ["O", 0.7716, 0.1307, 0.703], ["Ge", 0.5332, 0.9232, 0.7663], ["O", 0.1833, 0.8161, 0.6087], ["O", 0.0636, 0.8738, 0.7893], ["O", 0.4987, 0.9993, 0.6099], ["O", 0.3299, 0.1721, 0.6092], ["B", 0.3237, 0.2729, 0.7045], ["O", 0.4242, 0.2618, 0.7213], ["Ge", 0.0074, 0.3206, 0.9473], ["O", 0.8692, 0.6823, 0.612], ["Ge", 0.7384, 0.5008, 0.8005], ["O", 0.1468, 0.3151, 0.6091], ["O", 0.3464, 0.1671, 0.9639], ["O", 0.6305, 0.515, 0.915], ["Ge", 0.7275, 0.8758, 0.6748], ["O", 0.2969, 0.3865, 0.7066], ["O", 0.9845, 0.9961, 0.6082], ["B", 0.2747, 0.7765, 0.6216], ["O", 0.1462, 0.3133, 0.9662], ["O", 0.816, 0.656, 0.9647], ["O", 0.0093, 0.1653, 0.7319], ["O", 0.2791, 0.7242, 0.9152], ["O", 0.4649, 0.1916, 0.8285], ["O", 0.4377, 0.1104, 0.9075], ["Ge", 0.9452, 0.4832, 0.7551], ["O", 0.7163, 0.9931, 0.7573], ["Ge", 0.2841, 0.8113, 0.7244], ["Ge", 0.4628, 0.4685, 0.8987], ["O", 0.3217, 0.8232, 0.6481], ["O", 0.1517, 0.0113, 0.9211], ["O", 0.5272, 0.6373, 0.7345], ["O", 0.0146, 0.4913, 0.9681], ["O", 0.7663, 0.7566, 0.6558], ["O", 0.1297, 0.0018, 0.7465], ["O", 0.8497, 0.171, 0.6079], ["O", 0.2541, 0.4916, 0.6511], ["Ge", 0.8818, 0.8156, 0.797], ["O", 0.0214, 0.9807, 0.8624], ["O", 0.2506, 0.4958, 0.8137], ["O", 0.7744, 0.0119, 0.8693], ["O", 0.8459, 0.1964, 0.9656], ["O", 0.0537, 0.1964, 0.7869], ["O", 0.231, 0.1575, 0.688], ["Ge", 0.5603, 0.195, 0.7984], ["O", 0.8444, 0.9347, 0.8155], ["O", 0.2833, 0.6515, 0.8685], ["O", 0.9968, 0.2273, 0.8398], ["O", 0.5374, 0.0235, 0.7957], ["O", 0.2689, 0.0665, 0.8714], ["O", 0.6633, 0.149, 0.6501], ["B", 0.3755, 0.0423, 0.8824], ["Ge", 0.4757, 0.2447, 0.6326], ["Ge", 0.7967, 0.2447, 0.6747], ["O", 0.5563, 0.4603, 0.8051], ["Ge", 0.8451, 0.0175, 0.6222], ["O", 0.8461, 0.2944, 0.7542], ["Ge", 0.6575, 0.5087, 0.9508], ["Ge", 0.4226, 0.5028, 0.6461], ["O", 0.5021, 0.4453, 0.8639], ["Ge", 0.9251, 0.7583, 0.6456], ["B", 0.1243, 0.8938, 0.7629]]}, "definitions": "The barrier for holes is the channel's valence edge less the insulator's, and that for electrons is the insulator's conduction edge less the channel's. By our own rule, the glass's valence edge passes over one filled level for every 20 anions, which in oxides usually puts it 0.2 to 0.7 eV under the highest, and with nitrogen can put it further. Its conduction edge passes over up to as many empty levels that are spread over fewer than ten atoms.", "run_times": ["r²SCAN and HSE06 on the channel's crystal (8 atoms): 8 s on 16 vCPUs (Intel Xeon).", "melt, quench and vibrations of the glass with PET-MAD, 6 runs (116 atoms): 2,607 to 2,742 s each on 4 vCPUs (AMD EPYC).", "r²SCAN relaxation of the glass in the DFT code, 6 runs (116 atoms): 144 to 982 s each on 16 vCPUs (AMD EPYC, Intel Xeon).", "levels of the glass in the DFT code, once with HSE06 and twice with dielectric-dependent PBE0, 6 runs (116 atoms): 396 to 903 s each on 16 vCPUs (AMD EPYC, Intel Xeon).", "melt and quench of the insulator on the channel with PET-MAD, 10 runs (296 atoms): 1,348 to 2,479 s each on 16 vCPUs (AMD EPYC).", "r²SCAN relaxation of the stack in the DFT code, 10 runs (392 atoms): 309 to 595 s each on 16 vCPUs (AMD EPYC, Intel Xeon)."]}